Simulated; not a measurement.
{"material": "amorphous Hf₆₃Zr₃₇ oxide", "family": "amorphous high-κ oxides", "design": {"base": "Hf", "second": "Zr", "second_percent": 37, "third": null, "third_percent": 0, "fourth": null, "fourth_percent": 0, "nitrogen": 0}, "nominal_atomic_percent": {"Hf": 21.0, "O": 66.67, "Zr": 12.33}, "method": "The learned potential PET-MAD-S 1.6 cooled 6 melts of about 100 atoms (starting temperature 4200 to 4400 K) at 93 to 98 K/ps, with its pressure corrected to DFT's, to 45% of their starting temperature, and then to 300 K in a few ps. r²SCAN+rVV10 then relaxed each glass's atoms and volume at 0 K. Springs kept the hot anions from pairing. So fast a quench leaves more disorder than a real glass has, and the composition may really crystallise or unmix. VASP then calculated the cells in r²SCAN+rVV10 at one k-point, without spin. A cell counts as relaxed if no force is over 0.15 eV/Å. A learned potential proposes how the ions follow a strain or a field, and directions in which it slides are pinned. That can leave one cell's modulus a fifth too high. The moduli are Voigt's averages, an upper bound. Neighbours are counted within 1.32 times the cation's usual distance to its three nearest anions, and their means are over the cations. The mean bond length averages each kind of bond's median. The formation energy is from the elements' crystals and molecules, whose runs had their own cutoff and k-meshes, with no correction. The electrons' responses are plain r²SCAN's. The spectrum is of independent electrons on a finer mesh, with the empty bands raised by HSE06's shift. Tauc's line is fitted where α is 30,000 to 200,000 per cm, and no gap is given where it ends well below the cells' lowest transitions. The index is at 633 nm, from ε∞ in a finite field, with that spectrum's dispersion.", "check_against_measurements": {"summary": "Against measurements on dense films and bulk glasses of oxides and oxynitrides, this method's mean error, and its root-mean-square error in a change, were: density 1% low and 5% (45 cases); Young's modulus 18% low and 21% (29 cases); index 1% high and 3% (34 cases); dielectric constant κ 3% low and 37% (76 cases); Tauc gap 13% low and 23% (31 cases, and 1 with no value). Over amorphous materials of all sorts, they were 1% high and 2% for 50 bond lengths, and 1% high and 13% for 53 coordination numbers. No formation energy or thermal conductivity was compared.", "properties": {"density": {"bar": "met", "least_change_taken_as_resolved": "12%"}, "Young's modulus": {"bar": "missed, with an error in a change of 21% (23% among films), against a bar of 11% and 64% for predicting no change", "least_change_taken_as_resolved": "26%"}, "refractive index": {"bar": "missed, with an error in a change of 4.1% among films, against a bar of 3.5% and 19% for predicting no change", "least_change_taken_as_resolved": "7%"}, "dielectric constant κ": {"bar": "missed, with an error in a change of 37% (45% among films), against a bar of 15% and 90% for predicting no change", "least_change_taken_as_resolved": "57%"}, "Tauc gap": {"bar": "missed, with an error in a change of 23%, against a bar of 9% and 39% for predicting no change", "least_change_taken_as_resolved": "26%"}, "mean bond length": {"bar": "missed, with an error in a change of 2.7% among films, against a bar of 2% and 22% for predicting no change", "least_change_taken_as_resolved": "4%"}, "mean coordination number": {"bar": "missed, with an error in a change of 13% (15% among films), against a bar of 10% and 69% for predicting no change", "least_change_taken_as_resolved": "17%"}}}, "known_limit": "In the comparison with measurements, five of nine films with much La or Zr had a calculated κ of 1.6 to 1.8 times the measured one, though two of LaLuO₃ had a third too little. So a rise in κ that comes from adding either may not be real.", "density_g_per_cm3": {"mean": 7.975, "standard_error": 0.039, "cells": 6}, "youngs_modulus_gpa": {"mean": 153.667, "standard_error": 6.381, "cells": 6}, "refractive_index": {"mean": 2.135, "standard_error": 0.008, "cells": 4}, "static_dielectric_constant": {"mean": 20.374, "standard_error": 0.682, "cells": 4}, "tauc_gap_ev": {"mean": 5.212, "standard_error": 0.016, "cells": 4}, "mean_coordination": {"mean": 6.415, "standard_error": 0.034, "cells": 6}, "mean_bond_length_angstrom": {"mean": 2.117, "standard_error": 0.004, "cells": 6}, "formation_energy_ev_per_atom": {"mean": -3.704, "standard_error": 0.005, "cells": 6}, "reuss_lower_bound_on_youngs_modulus_gpa": 138.744, "neighbours": {"Hf": {"O": {"number": 6.31, "median_distance_angstrom": 2.103}}, "O": {"Hf": {"number": 1.988, "median_distance_angstrom": 2.103}, "Zr": {"number": 1.22, "median_distance_angstrom": 2.139}}, "Zr": {"O": {"number": 6.595, "median_distance_angstrom": 2.139}}}, "spectrum": {"note": "Near and below the gap it includes the defect states that so fast a quench leaves.", "photon_energy_ev": [4.2, 4.7, 5.2, 5.7, 6.2, 6.7, 7.2, 7.7, 8.2], "epsilon_2": [0.0, 0.0, 0.032, 0.361, 1.3, 2.829, 4.263, 5.208, 5.694]}, "notes_on_the_results": {"remarks": ["HSE06's highest filled and lowest empty levels at Γ, which may be a defect's, lie 5.13, 5.03, 5.16, 4.89 eV apart in the cells. It puts the six levels on each side of the gap 1.13 eV further apart, on average, than r²SCAN does.", "Tauc's line is fitted to the cells' mean r²SCAN spectrum of independent electrons, raised by that much, where α is 30,000 to 200,000 cm⁻¹. α first reaches 10,000 cm⁻¹ at 5.40 eV and 100,000 cm⁻¹ at 6.05 eV.", "The cells' own indices are 2.130, 2.149, 2.116, 2.144, and those cells' mean density is 8.015 g/cm³."]}, "run_times": ["melt and quench on the learned potential PET-MAD-S 1.6, 2 runs (99 atoms): 6,845 to 6,940 s each on 4 vCPUs (AMD EPYC).", "r²SCAN+rVV10 relaxation in VASP, 6 runs (99 to 102 atoms): 305 to 426 s each on 16 vCPUs (AMD EPYC, Intel Xeon).", "r²SCAN response to a field in VASP, 4 runs (99 to 102 atoms): 1,109 to 2,073 s each on 16 vCPUs (AMD EPYC, Intel Xeon).", "r²SCAN+rVV10 force constants in VASP, 4 runs (99 to 102 atoms): 506 to 821 s each on 16 vCPUs (AMD EPYC, Intel Xeon).", "r²SCAN+rVV10 elastic constants in VASP, 6 runs (99 to 102 atoms): 877 to 1,688 s each on 16 vCPUs (AMD EPYC, Intel Xeon).", "HSE06 levels in VASP, 4 runs (99 to 102 atoms): 206 to 380 s each on 16 vCPUs (AMD EPYC).", "r²SCAN optical spectrum in VASP, 4 runs (99 to 102 atoms): 489 to 1,205 s each on 16 vCPUs (AMD EPYC, Intel Xeon).", "melt and quench on the learned potential PET-MAD-S 1.6 (with VASP's single points, to correct its pressure), 4 runs (99 to 102 atoms): 5,967 to 8,184 s each on 4 vCPUs (AMD EPYC)."]}